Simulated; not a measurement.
{"formula": "Na2MnSnS4", "space_group": "C2", "property": "Mössbauer parameters", "of": {"nucleus": "119Sn"}, "method": {"name": "r²SCAN+rVV10", "program": "dft", "known_error": "In our tests its isomer shifts missed 27 measured ones by 0.12 mm/s on average, and its splittings were typically a quarter off, and too large for tin(II)."}, "notes": ["The parameters are for atoms at rest. Velocities are for the γ ray of 23.87 keV. The splitting has the sign of eQVzz, for the excited level's tabulated quadrupole moment Q of −132 mb (Stone, IAEA, INDC(NDS)-0833, 2021).", "The hyperfine field rests on the calculated magnetic order, leaves out its orbital and dipolar parts, and isn't given as a value. At Sb in Pd₂MnSb it was 15% too large (Phys. Rev. C 13, OSTI 7362589).", "The isomer shift is against CaSnO₃ or SnO₂, from the density at the nucleus by a straight line that is fitted to the measured shifts of 27 sites. How well it ranks similar crystals hasn't been tested.", "Spin–orbit coupling is left out, which can move the gradients at and beside Sn. In our tests it moved some heavy elements' by next to nothing, and Bi's in Bi₂Se₃ by over half.", "The gradients are those of the magnetic state, whose order, uneven filling of the orbitals or slight distortion can give a site a gradient or an asymmetry that the structure's symmetry forbids.", "The remaining notes are on the crystal's structure and ground state.", "Without a U, the gap in r²SCAN+rVV10 of a compound with moments on an open d shell can be several times too narrow.", "r²SCAN+rVV10 can choose the wrong magnetic order, or give one to a crystal that really has none."], "caution": "The crystal's structure or ground state is in some doubt; see the notes after the results.", "values": {"sites": {"Sn": {"isomer_shift_mm_per_s": 1.33, "quadrupole_splitting_mm_per_s": -0.65, "Vzz_1e21_V_per_m2": 7.44, "asymmetry": 0.57, "Vzz_axis": "along b", "contact_hyperfine_field_T": null}}}, "structure": {"cell": {"a": 8.5, "b": 8.515, "c": 6.593, "beta": 130.07}, "sites": [["Na", "2a", 0, 0, 0], ["Na", "2b", 0, 0.2313, 0.5], ["Mn", "2a", 0, 0.4487, 0], ["Sn", "2b", 0, 0.6831, 0.5], ["S", "4c", 0.2105, 0.5204, 0.4603], ["S", "4c", 0.2328, 0.7929, 0.939]], "relaxed_in": "r²SCAN+rVV10", "starting_structure": "a calculated one, made by putting other elements into a structure from the Materials Project or the Crystallography Open Database and relaxing it with the learned potential PET-OMat"}, "ground_state": {"method": "r²SCAN+rVV10", "program": "dft", "energy_above_hull_meV_per_atom": 44, "magnetic_order": "antiferromagnetic"}, "notes_on_the_results": {"notes": ["At Sn the calculation gives a contact hyperfine field of size 1.4 T.", "By Löwdin's projections, Sn's valence shell holds 1.16 s and 2.00 p electrons, of which the p orbital along the axis of Vzz holds 0.65 electrons, and the two across it 0.68 each on average. These counts move charge from anions to cations, so they compare only between sites with like neighbours, and to about 0.03 electron. In our tests an imbalance of under 0.2 electron followed the gradient poorly. In a few test crystals an s electron was worth about +3.6 mm/s of shift, and a p electron −0.4.", "The remaining notes are on the crystal's structure and ground state.", "The crystal's relaxation moved far from the starting structure."]}, "run_times": {"this_property": ["r²SCAN+rVV10 single point with electric field gradients (16 atoms, 108 k-points, spin-polarised): 27 s on 16 vCPUs (Intel Xeon).", "r²SCAN+rVV10 single point (16 atoms, 108 k-points, spin-polarised): 40 s on 16 vCPUs (Intel Xeon).", "Together these used 18 vCPU-minutes."]}}